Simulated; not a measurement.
{"formula": "SrLaIn6", "space_group": "P4/mmm", "property": "electric field gradients and quadrupole couplings", "method": {"name": "r²SCAN", "program": "dft", "known_error": "In our tests on 74 crystals, 83 quadrupole couplings of various elements lay typically 10% from the measured ones, and within 25% four times in five, though small ones can be far off."}, "notes": ["The gradients are for atoms at rest. Vzz is the tensor's principal value of largest size. A coupling is the size of eQVzz/h, for the isotope's tabulated quadrupole moment Q (Stone, IAEA, INDC(NDS)-0833, 2021). A site's number counts its element's sites in the structure's order.", "Spin–orbit coupling is left out, which can move the gradients at and beside In. In our tests it moved some heavy elements' by next to nothing, and Bi's in Bi₂Se₃ by over half."], "caution": "Some of these results are doubtful; see the notes after them.", "structure": {"cell": {"a": 4.796, "c": 9.569}, "sites": [["Sr", "1a", 0, 0, 0], ["La", "1b", 0, 0, 0.5], ["In", "1c", 0.5, 0.5, 0], ["In", "1d", 0.5, 0.5, 0.5], ["In", "4i", 0, 0.5, 0.2509]], "relaxed_in": "r²SCAN", "starting_structure": "a calculated one, made by putting other elements into a structure from the Materials Project or the Crystallography Open Database and relaxing it with the learned potential PET-OMat"}, "values": {"sites": {"Sr": {"Vzz_1e21_V_per_m2": 0.19, "asymmetry": 0.0, "isotope": "87Sr", "quadrupole_coupling_size_MHz": 1.39, "highest_NQR_line_MHz": 0.231}, "La": {"Vzz_1e21_V_per_m2": -0.74, "asymmetry": 0.0, "isotope": "139La", "quadrupole_coupling_size_MHz": 3.7, "highest_NQR_line_MHz": 0.793}, "In1": {"Vzz_1e21_V_per_m2": 6.29, "asymmetry": 0.0, "Vzz_axis": "along c", "isotope": "115In", "quadrupole_coupling_size_MHz": 117, "highest_NQR_line_MHz": 19.6}, "In2": {"Vzz_1e21_V_per_m2": 11.0, "asymmetry": 0.0, "Vzz_axis": "along c", "isotope": "115In", "quadrupole_coupling_size_MHz": 205, "highest_NQR_line_MHz": 34.1}, "In3": {"Vzz_1e21_V_per_m2": 9.29, "asymmetry": 0.04, "Vzz_axis": "at right angles to c", "isotope": "115In", "quadrupole_coupling_size_MHz": 173, "highest_NQR_line_MHz": 28.9}}}, "ground_state": {"method": "r²SCAN", "program": "dft", "energy_above_hull_meV_per_atom": 62, "magnetic_order": "none"}, "notes_on_the_results": {"notes": ["By Löwdin's projections, In1's p orbital along the axis of Vzz holds 0.54 electrons, and the two across it 0.65 each on average; In2's p orbital along the axis of Vzz holds 0.53 electrons, and the two across it 0.68 each on average; In3's p orbital along the axis of Vzz holds 0.53 electrons, and the two across it 0.67 each on average. These counts move charge from anions to cations, so they compare only between sites with like neighbours, and to about 0.03 electron. In our tests an imbalance of under 0.2 electron followed the gradient poorly.", "At Sr and La, a coarser mesh of k-points may change the gradient by up to a quarter, or by 0.04 × 10²¹ V/m² where it is small."]}, "run_times": {"this_property": ["r²SCAN single point with electric field gradients (8 atoms, 1,728 k-points): 12 s on 16 vCPUs (AMD EPYC).", "r²SCAN single point with electric field gradients (8 atoms, 968 k-points): 27 s on 4 vCPUs (AMD EPYC).", "r²SCAN single point (8 atoms, 432 k-points): 23 s on 4 vCPUs (AMD EPYC).", "Together these used 6.5 vCPU-minutes."]}}